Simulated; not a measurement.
{"formula": "CaNi4Ga2", "space_group": "P4_2/mnm", "property": "Bader charges", "method": {"name": "r²SCAN, with Bader's analysis of the density", "program": "our DFT code", "known_error": "In our tests on over 100 crystals, our DFT code's and VASP's mean charges of an element differed by 0.01 e in the median, and by about 0.3 e at most, in perchlorates, where our DFT code's match a calculation with all the electrons."}, "notes": ["A Bader charge is not an oxidation state: in a salt it's usually smaller, and in an alloy it also counts how the atoms share the space.", "Our own script averages the atoms' charges, and gives any maximum of the density on a bond between two like atoms of a non-metal or metalloid to those atoms.", "Electrons between the atoms, as in an electride, count as an atom's unless the density has a maximum there."], "structure": {"cell": {"a": 7.215, "c": 3.772}, "sites": [["Ca", "2a", 0, 0, 0], ["Ni", "8i", 0.1441, 0.5884, 0], ["Ga", "4f", 0.2766, 0.2766, 0]], "relaxed_in": "r²SCAN", "starting_structure": "a calculated one from the Alexandria database"}, "values": {"mean_charges_e": {"Ca": 1.35, "Ni": -0.32, "Ga": -0.03}, "mean_basin_volumes_Å3": {"Ca": 12.5, "Ni": 13.8, "Ga": 15.3}}, "ground_state": {"method": "r²SCAN", "program": "our DFT code", "energy_above_hull_meV_per_atom": 54, "magnetic_order": "none"}, "run_times": {"this_property": ["Our DFT code, r²SCAN single point with Bader charges (14 atoms, 448 k-points): 71 s on 4 vCPUs (Intel Xeon)."]}}